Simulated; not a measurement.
{"formula": "Cs2Sn3Se7", "space_group": "C2/c", "property": "Bader charges", "method": {"name": "r²SCAN+rVV10, with Bader's analysis of the density", "program": "our DFT code", "known_error": "In our tests on over 100 crystals, our DFT code's and VASP's mean charges of an element differed by 0.01 e in the median, and by about 0.3 e at most, in perchlorates, where our DFT code's match a calculation with all the electrons."}, "notes": ["Sites are numbered by element in the order of the structure's list, and are given only where an element's atoms differ by 0.05 e or more.", "A Bader charge is not an oxidation state: in a salt it's usually smaller, and in an alloy it also counts how the atoms share the space.", "Our own script averages the atoms' charges, and gives any maximum of the density on a bond between two like atoms of a non-metal or metalloid to those atoms.", "The values leave out spin–orbit coupling.", "The remaining notes are on the crystal's structure and ground state.", "The gap in r²SCAN+rVV10 is typically 20 to 30% too narrow, by our tests."], "structure": {"cell": {"a": 23.399, "b": 13.546, "c": 14.493, "beta": 110.85}, "sites": [["Cs", "8f", 0.0985, 0.0866, 0.448], ["Cs", "8f", 0.1635, 0.3824, 0.9314], ["Sn", "8f", 0.0733, 0.1463, 0.7376], ["Sn", "8f", 0.1918, 0.0465, 0.2465], ["Sn", "8f", 0.2283, 0.2237, 0.7288], ["Se", "8f", 0.0424, 0.175, 0.8871], ["Se", "8f", 0.0734, 0.0308, 0.1697], ["Se", "8f", 0.1156, 0.2833, 0.6566], ["Se", "8f", 0.1917, 0.1101, 0.8633], ["Se", "8f", 0.194, 0.1946, 0.1227], ["Se", "8f", 0.2441, 0.1554, 0.396], ["Se", "8f", 0.2473, 0.06, 0.6558]], "relaxed_in": "r²SCAN+rVV10", "starting_structure": "a calculated one from the Open Quantum Materials Database"}, "values": {"mean_charges_e": {"Cs": 0.84, "Sn": 1.33, "Se": -0.81}, "charges_of_unlike_sites_e": {"Se1": -0.82, "Se2": -0.81, "Se3": -0.77, "Se4": -0.92, "Se5": -0.8, "Se6": -0.79, "Se7": -0.77}, "mean_basin_volumes_Å3": {"Cs": 39.8, "Sn": 18.9, "Se": 39.0}}, "ground_state": {"method": "r²SCAN+rVV10", "program": "our DFT code", "energy_above_hull_meV_per_atom": 33, "magnetic_order": "none"}, "notes_on_the_results": {"notes": ["The basins leave out 24% of the cell, where the density is under 0.001 electrons per bohr³."]}, "run_times": {"this_property": ["Our DFT code, r²SCAN+rVV10 single point with Bader charges (48 atoms, 24 k-points): 4.0 min on 16 vCPUs (Intel Xeon)."]}}